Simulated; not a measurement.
{"formula": "ScNbO4", "space_group": "Pnc2", "property": "point defect", "of": {"defect": "Cl on O's site", "site": ["O", "4c", 0.189, 0.2115, 0.2853]}, "method": {"name": "r²SCAN supercell at one k-point, searched from several starting structures in PBEsol, relaxed in VASP, given its energies by single points in our DFT code, corrected for its size, and set against HSE06's band edges", "program": "VASP 6.6.1 for the supercells' structures, with our DFT code for their energies, our DFT code for the band edges and the permittivity, our DFT code for the search for higher spins, and pydefect 0.10.1 for the correction", "known_error": "Twenty donors' levels were 0.15 eV from measured ones on average, but the seven deeper than 0.1 eV were 0.4 off and the worst 1.4; formation energies were 0.5 eV off for Schottky and Frenkel pairs, nearly all in halides, and a like calculation of neutral oxygen vacancies was 0.8 eV off. All those tests but the oxygen vacancies' had VASP's energies for the supercells, and not our DFT code's. For those energies the cells weren't relaxed again in our DFT code, which would usually change the energies only slightly. A capture's relaxation and emission peak are more sensitive to that."}, "notes": ["Charges from +1 to −1 were calculated, in a supercell of 96 atoms whose images lie 11.2 Å apart. There, at one mean-value k-point, away from Γ, VASP relaxed eleven defect structures with PBEsol, and then, with r²SCAN, the best at each charge that the defect held. A relaxation stops, often at its first step in the second functional, once it is predicted to gain under 4 meV more in the first or 8 meV in the second, and that gain is counted. One that runs out of steps may have up to 50 meV left. The size correction (after Kumagai and Oba) uses a static permittivity of 18 to 29 by axis. Of two sites it is on the one that is lowest at a charge of +1, by 0.43 eV in PBEsol. Its other charges were started only there, and on another site its levels may differ.", "The remaining notes are on the crystal's structure and ground state.", "In a wide-gap oxide of Ti, V, Nb, Ta, Mo or W, the gap in r²SCAN is typically 0 to 15% below the measured edge of absorption, by our tests."], "caution": "Some of these results are doubtful; see the notes after them.", "values": {"host_band_gap_eV": 4.92, "stable_charges": [1, 0], "further_charges_may_be_stable": true, "transition_levels": [{"charges": "+1/0", "above_valence_band_eV": 4.17, "below_conduction_band_eV": 0.74, "kind": "electron localised at the defect"}], "formation_energy_with_fermi_level_at_valence_band_top_eV": {"+1": -2.04, "0": 2.14}, "formation_energy_with_fermi_level_in_mid_gap_eV": 0.42, "growth_for_these_energies": {"favours_the_defect": "most", "chemical_potentials_from_elements_at_0_K_eV": {"Cl": -1.86, "O": -3.71}, "in_equilibrium_with": ["solid ScOCl (structure by analogy)", "solid ScNb₃O₆ from our own calculations", "solid ScNb₃O₂Cl₇ (structure by analogy)"]}, "unpaired_electrons": {"+1": 0, "0": 1}, "capture_of_a_carrier": {"charge_before": 0, "captures": "hole", "zero_phonon_line_eV": 4.17, "relaxation_energy_eV": 0.81, "mean_phonon_energy_meV": 79, "huang_rhys_factor": 10.4, "classical_barrier_to_nonradiative_capture_eV": 3.46, "emission_peak_if_radiative_eV": 3.36, "emission_width_at_300_K_eV": 0.63}}, "structure": {"cell": {"a": 5.104, "b": 4.813, "c": 5.705}, "sites": [["Sc", "2a", 0, 0, 0], ["Nb", "2b", 0.5, 0, 0.3667], ["O", "4c", 0.189, 0.2115, 0.2853], ["O", "4c", 0.337, 0.7397, 0.5658]], "relaxed_in": "r²SCAN", "starting_structure": "a calculated one from the Alexandria database"}, "ground_state": {"method": "r²SCAN", "program": "our DFT code", "energy_above_hull_meV_per_atom": 14, "magnetic_order": "none"}, "notes_on_the_results": {"notes": ["Aligned by the mean electrostatic potential, HSE06's valence-band top lies 0.71 eV below r²SCAN's, and its conduction-band bottom 0.43 eV above r²SCAN's, whose gap is 3.78 eV with the supercell's settings. Unless it is said below, a deep level stays put while those edges move, so its depth changes by that edge's shift.", "The formation energies and levels are from single points in our DFT code with r²SCAN, at the same k-point, on the structures that VASP relaxed: the perfect cell's and the defect's at charges of +1, 0 and −1, and also as the trapped electron distorts it. The elements' energies are our DFT code's too, as the chemical potentials are. The structures, the spins, the orbitals that decide which states count and the relaxation that follows a capture are VASP's. So are r²SCAN's own gap and band edges above, and the energy by which the perfect crystal traps a carrier, which therefore compares only roughly with the energies here.", "At the level (+1/0) the electron is localised on a single Nb (one with 1 Cl and 6 O neighbours). Its energy is taken from the orbital that it fills, in the distorted cell with that orbital empty, since r²SCAN would spread it out, and moves with the conduction-band bottom from r²SCAN to HSE06.", "At a charge of +1, it has 2 Sc at 2.38 to 2.47 Å, 1 Nb at 2.46 Å and 4 O at 2.78 to 2.84 Å, where O had 1 Nb at 1.94 Å, 2 Sc at 2.09 to 2.15 Å and 4 O at 2.62 to 3.02 Å, and lies 0.3 Å off the site. At a charge of −1, with two unpaired electrons and 72% of the atoms' spin on three Nb, it has 2 Sc at 2.37 to 2.47 Å, 1 Nb at 2.48 Å and 4 O at 2.73 to 2.88 Å, where O had 1 Nb at 1.94 Å, 2 Sc at 2.09 to 2.15 Å and 4 O at 2.62 to 3.02 Å, and lies 0.3 Å off the site. At a charge of 0 the defect has the localised electron. 71% of its orbital is on one Nb. The Nb's 6 bonds to O, of 1.87 to 2.86 Å, lengthen by between 0.00 and 0.14 Å, and its bond to Cl, of 2.46 Å, shortens by 0.01 Å.", "Where a closed shell's last filled and first empty orbitals lay close in energy and were at least partly localised, our DFT code relaxed it in r²SCAN both without spin and as a triplet. For the charge of −1, where they lay 0.15 eV apart, the triplet was then relaxed in VASP too, and there it lies 1.08 eV lower than the closed shell once the spread carriers have moved with the band edges (0.21 eV lower before), and so takes its place. No state with opposed spins and no net moment was sought.", "At a charge of 0 the defect can capture a hole from the valence-band top, which frees 4.17 eV. The atoms then move, by 1.6 amu^½ Å in mass-weighted distance, and give 0.81 eV to phonons, so the emission peaks at 3.36 eV. Of that relaxation, 0.28 eV is the correction for the cell's size, mostly for the ions' polarisation beyond it. The motion and its forces are only those within the cell. By the forces that set off that motion, the phonons' mean energy is 79 meV, and so the Huang–Rhys factor is 10. That makes the band 0.60 eV wide at half its height in the cold, and 0.63 eV at 300 K. The two states' parabolas cross 3.5 eV up, which is the classical barrier to capture without light. Any error in HSE06's gap passes into these energies. Stiff modes rule the phonons' mean energy, so the Huang–Rhys factor is a lower bound. The hole is taken from its band's edge, though by this method it first traps itself in this crystal, by 0.66 eV, which would lower the zero-phonon line by as much. In our tests in GaN, this method's emission peaks were 0.15 to 0.9 eV too low.", "At a charge of −1 the extra electrons spread widely from each of the search's usual starting structures that settled in PBEsol, whose conduction band lies too low. A DX centre isn't ruled out.", "At a charge of −1, but for the move of the conduction-band bottom to HSE06's, electrons are bound hardly more deeply than in the perfect crystal, if at all, and may lie on the host. So that charge isn't counted. By this method an electron also traps itself in the perfect crystal, by 0.51 eV, so no more than the rest of its depth binds it to the defect. Whether a charge more negative than 0 is stable isn't known, since that turns on an energy that this method can't give.", "These numbers aren't settled, and are only for information. With the Fermi level at the valence-band top, the formation energy came out at 6.71 eV at a charge of −1. Counted from the valence-band top, the runs put the level (0/−1) at 4.57 eV.", "Cl₂ and O₂ are taken as no richer than at 1000 K and 1 bar, and all else is at 0 K. With the Fermi level less than 2.04 eV above the valence-band top its energy is below zero, so it would form until it had pushed the Fermi level back. The supercell's shape and volume were held, and the strain around this Cl reaches its images, so the formation energies may be too high or too low.", "Each charge's spin was chosen at a k-point that splits degenerate levels, and in PBEsol unless another came close there or a triplet was run as above, so a higher one may be the true one. Only the nearest neighbours are listed, so longer bonds may be left out. In such a compound of Nb, HSE06's gap may be too wide as well as too narrow, and the levels' depths err with it. The edges' error also passes into the formation energies of charged states, and of those with a shallow or localised carrier.", "The remaining notes are on the crystal's structure and ground state.", "The crystal lies 14 meV per atom above another structure of this formula, one from the Materials Project in space group P2/c."]}, "run_times": {"this_property": ["Our DFT code, r²SCAN single point (12 atoms, 72 k-points): 8 s on 4 vCPUs (AMD EPYC).", "Our DFT code, HSE06 single point with band energies (12 atoms, 36 k-points, bands at 2 k-points): 35 s on 16 vCPUs (AMD EPYC).", "Our DFT code, r²SCAN single point with band energies (12 atoms, 128 k-points, bands at 4 k-points): 10 s on 4 vCPUs (AMD EPYC).", "Our DFT code, r²SCAN DFPT Γ-point phonons, permittivity and Born charges with their ground state (12 atoms, 72 k-points, further k-points of its own for the field's response): 21 s on 16 vCPUs (AMD EPYC).", "pydefect, finite-size charge corrections, 18 runs: 2 to 4 s each on 4 vCPUs (AMD EPYC), summing to 44 s.", "Our DFT code, r²SCAN relaxation of a supercell's atoms, to compare its spins, 2 runs (96 atoms, 1 k-point): 2.1 min (3 steps) and 10 min (spin-polarised, 8 steps) on 4 vCPUs (Intel Xeon).", "Our DFT code, r²SCAN single point, 5 runs (96 atoms, 1 k-point): from 27 s to 2.6 min (spin-polarised) on 4 vCPUs (Intel Xeon), summing to 7.6 min.", "Our DFT code, r²SCAN single point with band energies (12 atoms, 128 k-points, bands at 18 k-points): 29 s on 4 vCPUs (Intel Xeon).", "Its runs, timed or not, include those on the perfect crystal, and any on an element, but not those behind its hull of competing phases."]}}